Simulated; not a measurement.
{"formula": "Ca2AuP", "space_group": "Fm-3m", "property": "band gap", "method": {"name": "HSE06, without phonons or spin–orbit coupling, but for the values that name the coupling", "program": "dft", "known_error": "In our tests on 27 semiconductors to which it gave under 1 eV, HSE06 missed the measured gap by 0.2 eV on average."}, "notes": ["The change that spin–orbit coupling makes to the gap is from HSE06 made self-consistent with it.", "The gap with the coupling is the one to compare with measurement.", "In our tests on 16 gaps under 4 eV, HSE06 with the coupling was 0.2 eV narrower than measured on average, and it can be 1 eV narrower in an ionic crystal."], "values": {"band_gap_eV": 0.62, "gap_type": "direct", "valence_top_at": "L", "conduction_bottom_at": "L", "least_direct_gap_eV": 0.62, "band_gap_with_spin_orbit_eV": 0.33, "least_direct_gap_with_spin_orbit_eV": 0.33}, "structure": {"cell": {"a": 7.125}, "sites": [["Ca", "8c", 0.25, 0.25, 0.25], ["Au", "4a", 0, 0, 0], ["P", "4b", 0.5, 0.5, 0.5]], "relaxed_in": "r²SCAN", "starting_structure": "a calculated one from the Alexandria database"}, "ground_state": {"method": "r²SCAN", "program": "dft", "energy_above_hull_meV_per_atom": 89, "band_gap_eV": 0.56, "band_gap_with_spin_orbit_eV": 0.31, "magnetic_order": "none"}, "notes_on_the_results": {"notes": ["The remaining notes are on the crystal's structure and ground state.", "Another structure of this formula, one from Alexandria in space group P2_1/m, lies 68 meV per atom below the crystal."]}, "run_times": {"this_property": ["HSE06 single point with band energies (4 atoms, 6×6×6 k-mesh, bands at 2 k-points): 12 s on 16 vCPUs (AMD EPYC).", "HSE06 single point (4 atoms, 4×4×4 k-mesh): 5 s on 16 vCPUs (AMD EPYC).", "HSE06+SOC single point (4 atoms, 4×4×4 k-mesh): 24 s on 16 vCPUs (AMD EPYC).", "Together these used 11 vCPU-minutes."]}}